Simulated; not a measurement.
{"formula": "Sr2Pt4CuP3", "space_group": "P-4m2", "property": "relaxed structure and formation energy", "method": {"name": "r²SCAN", "program": "our DFT code", "known_error": "On compounds other than oxides and halides in our tests, it missed measured formation enthalpies by 0.06 eV per atom and volumes by 1.6% on average. Its competing phases and elements may have used any of our builds. Put on one zero, their energies agreed within 0.13 meV per atom in nine of ten, but about one magnetic run in fifty ended in another state."}, "notes": ["A learned potential took the relaxation's first steps, and DFT finished it. No distortion of lower symmetry was looked for, except any that an order of spins or orbitals brings, so the crystal may be unstable against one.", "The values with spin–orbit coupling rest on a further run, with no atom moved. All the others leave it out. In our tests on six compounds, our DFT code and VASP differed by 0.01 eV per atom on average in the coupling's effect on the formation energy.", "The hull is built from a list of measured and predicted phases of these elements, in the same method. Most of those were relaxed by a learned potential and then loosely by DFT, which in a few left the potential's cell as it was.", "In our tests the cohesive energies of 22 transition metals missed by 0.4 eV per atom on average, and a compound carries its elements' errors in proportion.", "The states at the Fermi level are averaged over about 0.1 eV.", "A label such as Pt1 counts that element's sites, in the structure's order.", "The formation energy is relative to fcc Sr (ferromagnetic in r²SCAN, unlike the real metal; the moments lower that metal by about 8 meV per Sr atom), fcc Pt, fcc Cu and black P (measured enthalpies usually start from red P or else from white P, which lies higher).", "Our list of phases has no other structure of this formula, so none was compared."], "values": {"formation_energy_eV_per_atom": -0.846, "energy_above_hull_meV_per_atom": 108, "cohesive_energy_eV_per_atom": 4.88, "band_gap_eV": 0.0, "states_at_fermi_level_per_eV_per_atom": 0.4, "unenhanced_sommerfeld_coefficient_mJ_per_K2_per_mol_of_atoms": 0.94, "density_g_per_cm3": 10.3, "volume_Å3_per_atom": 17.93, "magnetic_order": "none", "formation_energy_with_spin_orbit_eV_per_atom": -0.827, "band_gap_with_spin_orbit_eV": 0.0, "states_at_fermi_level_with_spin_orbit_per_eV_per_atom": 0.4, "dimensions_of_bonding": 3, "is_polar": false, "nearest_neighbours_Å": {"Pt–P": 2.37, "Pt–Cu": 2.47, "Sr–Cu": 3.19}, "neighbours": {"Sr": "2 Cu at 3.19 Å, 6 P (2 at 3.19 and 4 at 3.29 Å) and 8 Pt (4 at 3.26 and 4 at 3.28 Å) [SrP₆ trigonal prism; 1 more P at 3.71 Å]", "Pt1 and Pt2": "4 P at 2.49 Å, 4 Pt at 3.05 Å and 4 Sr at 3.28 Å [PtP₄ tetrahedron, angles 104 to 120°]", "Pt3": "3 P (1 at 2.37 and 2 at 2.47 Å), 2 Cu at 2.47 Å and 4 Sr at 3.26 Å", "Cu": "4 Pt at 2.47 Å and 4 Sr at 3.19 Å", "P1": "4 Pt at 2.47 Å and 4 Sr at 3.19 Å", "P2": "5 Pt (1 at 2.37 and 4 at 2.49 Å) and 4 Sr at 3.29 Å"}, "lowest_mixture_of_other_formulas": [{"formula": "SrPtP", "space_group": "P2_13", "share_of_atoms": 0.38, "formation_energy_eV_per_atom": -1.261, "structure_is_by_analogy": true}, {"formula": "SrPt3P", "space_group": "P4/nmm", "share_of_atoms": 0.267, "formation_energy_eV_per_atom": -0.937, "structure_is_from": "our own calculations"}, {"formula": "SrPt4P6", "space_group": "C2/c", "share_of_atoms": 0.22, "formation_energy_eV_per_atom": -0.93, "structure_is_from": "the Materials Project"}, {"formula": "PtCu3", "space_group": "Pm-3m", "share_of_atoms": 0.133, "formation_energy_eV_per_atom": -0.158, "structure_is_from": "the Materials Project"}], "energy_above_that_mixture_meV_per_atom": 108}, "structure": {"cell": {"a": 4.315, "c": 9.626}, "sites": [["Sr", "2g", 0, 0.5, 0.2564], ["Pt", "1a", 0, 0, 0], ["Pt", "1b", 0.5, 0.5, 0], ["Pt", "2g", 0, 0.5, 0.6255], ["Cu", "1c", 0.5, 0.5, 0.5], ["P", "1d", 0, 0, 0.5], ["P", "2g", 0, 0.5, 0.8713]], "relaxed_in": "r²SCAN", "before_relaxation": {"source": "a calculated one from the Alexandria database", "space_group": "P-4m2", "cell": {"a": 4.348, "c": 9.697}, "sites": [["Sr", "2g", 0, 0.5, 0.2563], ["Pt", "1a", 0, 0, 0], ["Pt", "1b", 0.5, 0.5, 0], ["Pt", "2g", 0, 0.5, 0.6263], ["Cu", "1c", 0.5, 0.5, 0.5], ["P", "1d", 0, 0, 0.5], ["P", "2g", 0, 0.5, 0.8714]]}}, "notes_on_the_results": {"notes": ["Through its 6 P, Sr shares faces with 2 Sr, edges with 2 Sr and 9 Pt, and corners with 8 Sr (Sr–P–Sr 123 to 136°) and 10 Pt. Through their 4 P, Pt1 and Pt2 each share edges with 4 Sr and 4 Pt, and corners with 8 Sr and 8 Pt (Pt–P–Pt 120°). Through its 3 P, Pt3 shares edges with 5 Sr, and corners with 2 Sr and 10 Pt (Pt–P–Pt 104 to 122°). That count leaves out Cu.", "No lower state came from starting with parallel or opposed spins."]}, "run_times": {"relaxation_and_ground_state": ["The learned potential PET-MAD, first guess at the structure, which DFT may not use (10 atoms): 13 s on 4 vCPUs (Intel Xeon).", "Our DFT code, r²SCAN single point, 9 runs (10 atoms): from 10 s (64 k-points, spin-polarised) to 27 s (486 k-points) on 4 vCPUs (AMD EPYC), summing to 2.5 min.", "Our DFT code, r²SCAN single point, 3 runs (20 atoms, spin-polarised, light settings): from 15 s (96 k-points) to 31 s (128 k-points) on 16 vCPUs (AMD EPYC), summing to 63 s.", "Our DFT code, r²SCAN relaxation (10 atoms, 216 k-points, 5 steps): 30 s on 4 vCPUs (AMD EPYC).", "Our DFT code, r²SCAN single point with band energies (10 atoms, 256 k-points, bands at 126 k-points): 19 s on 16 vCPUs (AMD EPYC).", "Our DFT code, r²SCAN single point with density of states (10 atoms, 147 k-points, 1,176-point k-mesh for the density of states): 22 s on 4 vCPUs (AMD EPYC).", "Our DFT code, r²SCAN+SOC single point with density of states (10 atoms, 147 k-points, 1,176-point k-mesh for the density of states): 42 s on 16 vCPUs (AMD EPYC).", "Together these used 47 vCPU-minutes."]}}